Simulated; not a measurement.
{"formula": "NiAuGa", "space_group": "C2/m", "property": "plasma frequency and Fermi velocity", "method": {"name": "r²SCAN", "program": "The DFT code and BoltzTraP2 26.3.1", "known_error": "In our tests on 28 metals, its plasma frequencies missed the measured ones by 13% in the median and were mostly too high, most of all in the magnets Fe and FeSn, at 1.7 and 2.6 times the measured."}, "notes": ["BoltzTraP2 interpolated the bands from 4779 irreducible k-points. The sums over the Fermi surface are at 300 K, without spin–orbit coupling. The plasma frequency is Drude's, unscreened. All electrons are taken to have one mean free path λ, which isn't calculated. Correlations that make electrons heavier are left out."], "values": {"plasma_frequency_eV": 4.6, "rms_fermi_velocity_1e5_m_per_s": 5.88, "resistivity_times_mean_free_path_1e-16_ohm_m2": 15.2, "lowest_plasma_frequency_eV": 4.33, "highest_plasma_frequency_eV": 4.75, "resistivity_times_mean_free_path_along_best_axis_1e-16_ohm_m2": 13.3, "resistivity_times_mean_free_path_along_worst_axis_1e-16_ohm_m2": 17.1}, "structure": {"cell": {"a": 5.318, "b": 5.34, "c": 6.151, "beta": 95.45}, "sites": [["Ni", "4g", 0, 0.2486, 0], ["Au", "4i", 0.2854, 0, 0.3346], ["Ga", "4i", 0.2224, 0, 0.7487]], "relaxed_in": "r²SCAN", "starting_structure": "a calculated one from the Alexandria database"}, "ground_state": {"method": "r²SCAN", "program": "dft", "energy_above_hull_meV_per_atom": 51, "magnetic_order": "none"}, "notes_on_the_results": {"notes": ["The plasma frequency is 4.75 eV at 8° from [10−1], 4.70 along b and 4.33 at 17° from [101], with a root mean square of 4.60. On their own k-mesh, these sums have 0.34 states per eV and atom at the Fermi level.", "The resistivity times λ is 13.3 × 10⁻¹⁶ Ω m² at 17° from [10−1], 15.7 along b and 17.1 at 22° from the normal to the bc plane, with a harmonic mean of 15.2."]}, "run_times": {"this_property": ["r²SCAN single point with band energies (6 atoms, 480 k-points, bands at 242 k-points): 25 s on 4 vCPUs (AMD EPYC).", "r²SCAN single point with band energies, 8 runs (6 atoms, 480 k-points): from 11 s (bands at 320 k-points) to 20 s (bands at 1,657 k-points) on 16 vCPUs (AMD EPYC), summing to 2.0 min.", "BoltzTraP2, band interpolation and Boltzmann transport, 3 runs (6 atoms, 6 bands): from 10 s (242 irreducible k-points) to 21 s (1,657 irreducible k-points) on 4 vCPUs (AMD EPYC), summing to 44 s.", "BoltzTraP2, band interpolation and Boltzmann transport (6 atoms, 6 bands, 4,779 irreducible k-points): 65 s on 32 vCPUs (AMD EPYC).", "Together these used 71 vCPU-minutes."]}}